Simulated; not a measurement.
{"formula": "Tl3Tb2YS6", "space_group": "C2/m", "property": "refractive index and optical absorption", "method": {"name": "r²SCAN+rVV10 by independent particles, moved to HSE06's gap, without excitons, local fields, phonons or spin–orbit coupling", "program": "our DFT code", "known_error": "We have no test with 4f electrons held in the core, and in our tests on 54 other crystals with direct gaps over 1.2 eV, it missed the refractive index measured below the gap by 3% on average."}, "notes": ["If p, d or f levels of Tl form a band edge, spin–orbit coupling mixes them, which can brighten a weak or forbidden transition, though not one that parity forbids, and can shrink the spread between polarisations. The 4f electrons of Tb are held in the core, so every transition from or to them is missing, and the real crystal can absorb light below these onsets.", "The onsets share the error of HSE06's gap. In our tests on six semiconductors with 4f electrons in the core, HSE06's gap was narrower than the measured one, mostly an edge of absorption, by 0.35 eV on average and by up to 0.6.", "Coordinates of k are in the reciprocal axes of the conventional cell.", "The remaining notes are on the crystal's structure and ground state.", "Tb is calculated as trivalent, with its 4f electrons held in the core, so their moment and levels are left out. Its PAW file is pslibrary's, regenerated with an added f projector that was set by agreement with VASP.", "The gap in r²SCAN+rVV10 is typically 20 to 30% too narrow, by our tests.", "With spin–orbit coupling a gap in r²SCAN+rVV10 is usually too narrow, so it needn't be nearer the real one than the gap without.", "The ground state's values with spin–orbit coupling are our DFT code's without it, plus the changes that VASP finds in r²SCAN, since our DFT code can't add it with our PAW files that hold 4f electrons in the core."], "caution": "Some of these results are doubtful; see the notes after them.", "structure": {"cell": {"a": 6.932, "b": 12.007, "c": 7.806, "beta": 107.23}, "sites": [["Tl", "2a", 0, 0, 0], ["Tl", "4g", 0, 0.3332, 0], ["Tb", "4h", 0, 0.1667, 0.5], ["Y", "2d", 0, 0.5, 0.5], ["S", "4i", 0.2345, 0, 0.7008], ["S", "8j", 0.2332, 0.3338, 0.7006]], "relaxed_in": "r²SCAN+rVV10", "starting_structure": "a calculated one from the Alexandria database"}, "values": {"refractive_index_at_long_wavelengths": 2.59, "electronic_permittivity": 6.7, "refractive_index_at_589_nm": 2.77, "refractive_index_at_589_nm_by_polarisation": {"along a": 2.74, "along b": 2.74, "perpendicular to the ab plane": 2.83}, "birefringence_at_long_wavelengths": 0.077, "birefringence_at_589_nm": 0.097, "abbe_number": null, "onset_of_direct_absorption_at_1_per_μm_eV": 3.19, "onset_above_band_gap_eV": 1.09, "onset_of_direct_absorption_at_10_per_μm_eV": 3.68, "direct_absorption_at_589_nm_per_μm": 0, "efficiency_of_an_ideal_solar_cell_0.5_μm_thick_by_direct_absorption_percent": 1.7}, "ground_state": {"method": "r²SCAN+rVV10", "program": "our DFT code", "energy_above_hull_meV_per_atom": 0, "magnetic_order_without_4f_moments": "none"}, "notes_on_the_results": {"notes": ["Every transition is moved up by 0.38 eV, which makes the least direct gap 2.62 eV, as in HSE06. The band gap in HSE06 is 2.10 eV, and without phonons nothing is absorbed between the two.", "The transition across r²SCAN+rVV10's least direct gap, at the zone-boundary point k = (0, 0, 0.5), is forbidden or nearly so: its Kane energy 2|p|²/m is under 0.01 eV. The first transition at that point whose mean Kane energy is 1 eV or more lies 1.60 eV higher.", "Direct absorption that is under 1 per μm, but can still matter in a thick piece, begins at the least direct gap of 2.62 eV.", "Some polarisation reaches 1 per μm at 3.16 eV, and at 3.26 eV all of them do, a spread of 0.10 eV. The first polarisation lies perpendicular to the ab plane and the last along a, 90° apart.", "Up to 10 eV, the mean ε₂, smoothed by 0.1 eV, has peaks of 15 at 4.5 eV and 3.7 at 8.0 eV.", "The mean index rises by 0.1559 from 656 to 486 nm, for an Abbe number of 11.4, which doesn't count, since the crystal absorbs at or near those wavelengths.", "Sunlight (AM1.5G) offers 12.6 mA/cm² above the band gap of 2.10 eV, of which a film 500 nm thick on a mirror, with no reflection at its front, absorbs 1.1 by direct transitions. With only the radiative loss of a perfect absorber with that gap, a film's efficiency would be 1.7%. With so indirect a gap a real film also absorbs with a phonon's help, as silicon does, and could be far more efficient.", "Spin–orbit coupling, which is left out, narrows the least direct gap by an estimated 0.22 eV, and may move the onsets by as much.", "The remaining notes are on the crystal's structure and ground state.", "The ground state's band edges weren't searched for again with spin–orbit coupling, so its gap with that may be too wide."]}, "run_times": {"this_property": ["Our DFT code, HSE06 single point with band energies (12 atoms, 36 k-points, bands at 4 k-points): 2.1 min on 16 vCPUs (Intel Xeon).", "Our DFT code, r²SCAN+rVV10 single point with independent-particle optics (12 atoms, 4×4×4 k-mesh, 126 bands, k·p interpolation between the k-points): 2.0 min on 4 vCPUs (Intel Xeon).", "Our DFT code, r²SCAN+rVV10 single point with independent-particle optics (12 atoms, 4×4×4 k-mesh, 1 k-point for the optics, 37 empty bands): 43 s on 4 vCPUs (Intel Xeon).", "Together these used 45 vCPU-minutes."]}}